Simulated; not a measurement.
{"formula": "RbLiTiO3", "space_group": "Cmcm", "property": "spin–orbit splittings at the band edges", "method": {"name": "r²SCAN with spin–orbit coupling", "program": "dft", "known_error": "In our tests on 11 semiconductors with no atom heavier than tellurium, r²SCAN's split-off energies were typically 5% under the measured ones (in Carrier and Wei, arXiv:cond-mat/0403409), while its gaps are usually too narrow, and its spin splittings have had only one test against measurement (Sakano et al., arXiv:1205.3005)."}, "notes": ["The bands, and so the gap, were made self-consistent with spin–orbit coupling, with no atom moved.", "The crystal has an inversion, which with time reversal keeps every level twofold, so no band's spins are split.", "Coordinates of k are in the reciprocal axes of the conventional cell.", "The remaining notes are on the crystal's structure and ground state.", "In a wide-gap oxide of Ti, V, Nb, Ta, Mo or W, the gap in r²SCAN is typically 0 to 15% below the measured edge of absorption, by our tests."], "values": {"r²SCAN_gap_without_the_coupling_eV": 3.88, "r²SCAN_gap_with_the_coupling_eV": 3.88, "valence_top_at": "near k = (0.17, 1, 0)", "conduction_bottom_at": "Γ", "valence_spin_splitting_meV": 0, "valence_spin_splitting_coefficient_α_eV_Å": 0, "conduction_spin_splitting_meV": 0, "conduction_spin_splitting_coefficient_α_eV_Å": 0}, "structure": {"cell": {"a": 5.619, "b": 10.271, "c": 5.485}, "sites": [["Rb", "4c", 0, 0.2305, 0.25], ["Li", "4c", 0, 0.9299, 0.25], ["Ti", "4c", 0, 0.5552, 0.25], ["O", "4c", 0, 0.7254, 0.25], ["O", "8e", 0.2717, 0, 0]], "relaxed_in": "r²SCAN", "starting_structure": "a calculated one, made by putting other elements into a structure from the Materials Project or the Crystallography Open Database and relaxing it with the learned potential PET-OMat"}, "ground_state": {"method": "r²SCAN", "program": "dft", "energy_above_hull_meV_per_atom": 25, "magnetic_order": "none"}, "notes_on_the_results": {"notes": ["Without the coupling, neither edge is a threefold level that lies clear of the other bands, so no split-off energy is given.", "The remaining notes are on the crystal's structure and ground state.", "The crystal's relaxation began in space group C2/c with 12 atoms in the primitive cell, and ended within 0.03 Å of the higher symmetry of space group Cmcm."]}, "run_times": {"this_property": ["r²SCAN+SOC single point with band energies (12 atoms, 64 k-points, with a search for the band edges over many further k-points): 10 s on 16 vCPUs (Intel Xeon)."]}}